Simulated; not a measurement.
{"formula": "MgCrP4O12", "space_group": "C2/c", "property": "electric field gradients and quadrupole couplings", "method": {"name": "r²SCAN+U (U = 1 eV on Cr)", "program": "dft", "known_error": "In our tests on 74 crystals, none a known magnet or with a U, 83 quadrupole couplings lay typically 10% from the measured ones, but small ones can be far off, and in four salts with nearly degenerate d orbitals Fe's Mössbauer splittings were mostly 1.6 to 3 times too large."}, "notes": ["The gradients are for atoms at rest. Vzz is the tensor's principal value of largest size. A coupling is the size of eQVzz/h, for the isotope's tabulated quadrupole moment Q (Stone, IAEA, INDC(NDS)-0833, 2021). A site's number counts its element's sites in the structure's order.", "The gradients are those of the magnetic state, whose order, uneven filling of the orbitals or slight distortion can give a site a gradient or an asymmetry that the structure's symmetry forbids. Where it makes a site's atoms differ, the largest is given. An NQR line leaves out the hyperfine field of that order, which would split it.", "The remaining notes are on the crystal's structure and ground state.", "In our tests on oxides, the gap in r²SCAN with a U missed measured ones by 0.5 eV on average, and was about as often too wide as too narrow.", "r²SCAN+U can choose the wrong magnetic order, or give one to a crystal that really has none."], "caution": "The crystal's structure or ground state is in some doubt; see the notes after the results.", "structure": {"cell": {"a": 12.267, "b": 8.253, "c": 9.935, "beta": 119.89}, "sites": [["Mg", "4e", 0, 0.5523, 0.25], ["Cr", "4c", 0.25, 0.25, 0], ["P", "8f", 0.0083, 0.2385, 0.475], ["P", "8f", 0.1972, 0.0056, 0.6903], ["O", "8f", 0.0332, 0.3803, 0.4053], ["O", "8f", 0.0321, 0.2605, 0.9067], ["O", "8f", 0.0918, 0.1242, 0.1628], ["O", "8f", 0.1312, 0.1259, 0.5463], ["O", "8f", 0.2008, 0.424, 0.8283], ["O", "8f", 0.2364, 0.0858, 0.84]], "relaxed_in": "r²SCAN+U (U = 1 eV on Cr)", "starting_structure": "a calculated one from the Materials Project"}, "values": {"sites": {"Mg": {"Vzz_1e21_V_per_m2": 1.9, "asymmetry": 0.22, "Vzz_axis": "towards a neighbouring O", "isotope": "25Mg", "quadrupole_coupling_size_MHz": 9.16, "highest_NQR_line_MHz": 2.72}, "Cr": {"Vzz_1e21_V_per_m2": -7.18, "asymmetry": 0.24, "isotope": "53Cr", "quadrupole_coupling_size_MHz": 26.0, "highest_NQR_line_MHz": 13.1}, "P1": {"Vzz_1e21_V_per_m2": -7.77, "asymmetry": 0.56}, "P2": {"Vzz_1e21_V_per_m2": -6.25, "asymmetry": 0.73}, "O1": {"Vzz_1e21_V_per_m2": 8.94, "asymmetry": 0.14, "isotope": "17O", "quadrupole_coupling_size_MHz": 5.53, "highest_NQR_line_MHz": 1.65}, "O2": {"Vzz_1e21_V_per_m2": 8.53, "asymmetry": 0.29, "isotope": "17O", "quadrupole_coupling_size_MHz": 5.28, "highest_NQR_line_MHz": 1.56}, "O3": {"Vzz_1e21_V_per_m2": 14.2, "asymmetry": 0.26, "isotope": "17O", "quadrupole_coupling_size_MHz": 8.79, "highest_NQR_line_MHz": 2.6}, "O4": {"Vzz_1e21_V_per_m2": 13.7, "asymmetry": 0.29, "isotope": "17O", "quadrupole_coupling_size_MHz": 8.47, "highest_NQR_line_MHz": 2.5}, "O5": {"Vzz_1e21_V_per_m2": 9.27, "asymmetry": 0.52, "isotope": "17O", "quadrupole_coupling_size_MHz": 5.74, "highest_NQR_line_MHz": 1.64}, "O6": {"Vzz_1e21_V_per_m2": 9.9, "asymmetry": 0.04, "isotope": "17O", "quadrupole_coupling_size_MHz": 6.13, "highest_NQR_line_MHz": 1.84}}}, "ground_state": {"method": "r²SCAN+U", "program": "dft", "energy_above_hull_meV_per_atom": 35, "magnetic_order": "ferromagnetic", "kind_of_order_is_decided_in_this_method": false}, "notes_on_the_results": {"notes": ["The remaining notes are on the crystal's structure and ground state.", "The magnetic order is undecided, since the lowest states are too close to rank with confidence.", "The electrons with a U may settle in several states, and this is the lowest that a search found in this cell."]}, "run_times": {"this_property": ["r²SCAN+U single point with electric field gradients (36 atoms, 96 k-points, spin-polarised): 46 s on 16 vCPUs (AMD EPYC)."]}}